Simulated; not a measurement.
{"formula": "CoNi5Ga2", "space_group": "Pbam", "property": "relaxed structure and formation energy", "method": {"name": "r²SCAN", "program": "dft", "known_error": "On magnetic metals in our tests, it missed measured formation enthalpies by 0.08 eV per atom and volumes by 2% on average. Its competing phases and elements may have used any of our builds. Put on one zero, their energies agreed within 0.13 meV per atom in nine of ten, but about one magnetic run in fifty ended in another state."}, "notes": ["A learned potential took the relaxation's first steps, and DFT finished it. No distortion of lower symmetry was looked for, except any that an order of spins or orbitals brings, so the crystal may be unstable against one.", "The hull is built from a list of measured and predicted phases of these elements, in the same method. Most of those were relaxed by a learned potential and then loosely by DFT, which in a few left the potential's cell as it was.", "In our tests the cohesive energies of 22 transition metals missed by 0.4 eV per atom on average, and a compound carries its elements' errors in proportion.", "The states at the Fermi level are averaged over about 0.1 eV.", "A label such as Ni1 counts that element's sites, in the structure's order.", "The formation energy is relative to ferromagnetic fcc Co (lower in r²SCAN than its usual form), ferromagnetic fcc Ni and α-Ga.", "Our list of phases has no other structure of this formula, so none was compared.", "r²SCAN puts the magnetic metals Cr, Fe and Co too low in energy beside many of their compounds, so one that has been made can seem unstable, most of all where that element is among its competing phases. In our tests, the formation energies of CoSb, Co₂P, Zr₂Co, HfCo₂, FeGe, FeSi and Cr₃Si lay about 0.1 to 0.2 eV per atom above measured ones, but those of Pt's alloys with Cr or Fe (CrPt₃, FePt, FePt₃ and Fe₃Pt) lay about as far below.", "r²SCAN can give a metal moments that are too large, or that the real one lacks, and can choose the wrong order."], "values": {"formation_energy_eV_per_atom": -0.229, "energy_above_hull_meV_per_atom": 35, "cohesive_energy_eV_per_atom": 4.44, "band_gap_eV": 0.0, "states_at_fermi_level_per_eV_per_atom": 0.56, "unenhanced_sommerfeld_coefficient_mJ_per_K2_per_mol_of_atoms": 1.33, "density_g_per_cm3": 9.12, "volume_Å3_per_atom": 11.2, "magnetic_order": "ferromagnetic", "kind_of_order_is_decided_in_this_method": true, "net_moment_μB_per_formula_unit": 3.11, "dimensions_of_bonding": 3, "is_polar": false, "nearest_neighbours_Å": {"Co–Ni": 2.47, "Ni–Ga": 2.48}, "neighbours": {"Co": "8 Ni (4 at 2.47, 2 at 2.49 and 2 at 2.50 Å) and 4 Ga at 2.57 Å [cuboctahedron]", "Ni1": "4 Ga at 2.50 Å, 2 Co at 2.50 Å and 6 Ni (2 at 2.52 and 4 at 2.53 Å) [cuboctahedron]", "Ni2": "1 Co at 2.49 Å, 4 Ga at 2.49 Å and 7 Ni (2 at 2.50, 1 at 2.52 and 4 at 2.53 Å) [cuboctahedron]", "Ni3": "2 Co at 2.47 Å, 4 Ga at 2.48 to 2.53 Å and 6 Ni at 2.53 Å [cuboctahedron]", "Ga": "10 Ni at 2.48 to 2.53 Å and 2 Co at 2.57 Å [cuboctahedron]"}, "shortest_distances_of_other_pairs_Å": {"Ga–Ga": 3.48, "Co–Co": 3.57}, "lowest_mixture_of_other_formulas": [{"formula": "Ni3Ga", "space_group": "Pm-3m", "share_of_atoms": 0.5, "formation_energy_eV_per_atom": -0.278, "structure_is_from": "the Materials Project"}, {"formula": "Ni2Ga", "space_group": "Pmma", "share_of_atoms": 0.375, "formation_energy_eV_per_atom": -0.333, "structure_is_by_analogy": true}, {"formula": "Co", "share_of_atoms": 0.125}], "energy_above_that_mixture_meV_per_atom": 35}, "structure": {"cell": {"a": 5.006, "b": 10.019, "c": 3.571}, "sites": [["Co", "2a", 0, 0, 0], ["Ni", "2c", 0, 0.5, 0], ["Ni", "4g", -0.0125, 0.2485, 0], ["Ni", "4h", 0.2391, 0.1222, 0.5], ["Ga", "4h", 0.2349, 0.3708, 0.5]], "relaxed_in": "r²SCAN", "before_relaxation": {"source": "a calculated one from the Alexandria database", "space_group": "Pbam", "cell": {"a": 5.071, "b": 10.145, "c": 3.582}, "sites": [["Co", "2a", 0, 0, 0], ["Ni", "2c", 0, 0.5, 0], ["Ni", "4g", 0.0001, 0.2487, 0], ["Ni", "4h", 0.2477, 0.1229, 0.5], ["Ga", "4h", 0.2467, 0.3731, 0.5]]}}, "notes_on_the_results": {"notes": ["The relaxed crystal is itself among the listed phases, one from Alexandria."]}, "run_times": {"relaxation_and_ground_state": ["The learned potential PET-OMat, first guess at the structure, which DFT may not use (16 atoms): 10 s on 4 vCPUs (AMD EPYC).", "r²SCAN single point, 2 runs (16 atoms): 15 s (180 k-points, light settings) and 23 s (60 k-points, spin-polarised) on 4 vCPUs (Intel Xeon).", "r²SCAN single point, 18 runs (spin-polarised): from 9 s (16 atoms, 180 k-points, light settings) to 12 min (64 atoms, 48 k-points, light settings) on 16 vCPUs, summing to 30 min.", "r²SCAN relaxation, 4 runs (spin-polarised): from 44 s (16 atoms, 216 k-points, 5 steps) to 13 min (64 atoms, 60 k-points, 8 steps) on 16 vCPUs, summing to 17 min.", "r²SCAN single point with band energies (16 atoms, 512 k-points, bands at 224 k-points, spin-polarised): 69 s on 16 vCPUs (Intel Xeon).", "Together these used 13 vCPU-hours."]}}